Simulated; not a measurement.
{"formula": "Sr2La6Cu7FeO20", "space_group": "Pm", "property": "relaxed structure and formation energy", "method": {"name": "r²SCAN+U (U = 2.5 eV on Fe)", "program": "dft", "known_error": "On oxides and halides with a U in our tests, it missed measured formation enthalpies by 0.03 eV per atom and volumes by 1% on average. Its competing phases and elements may have used any of our builds. Put on one zero, their energies agreed within 0.13 meV per atom in nine of ten, but about one magnetic run in fifty ended in another state."}, "notes": ["A learned potential took the relaxation's first steps, and DFT finished it. No distortion of lower symmetry was looked for, except any that an order of spins or orbitals brings, so the crystal may be unstable against one.", "The hull is built from a list of measured and predicted phases of these elements, in the same method. Most of those were relaxed by a learned potential and then loosely by DFT, which in a few left the potential's cell as it was.", "The energies of the metals with a U, and of O₂, F₂ and Cl₂, each have a shift that is fitted to measured formation enthalpies.", "A label such as Sr1 counts that element's sites, in the structure's order.", "Our list of phases has no other structure of this formula, so none was compared.", "The relaxed crystal is itself among the listed phases, one from the Materials Project.", "r²SCAN binds monovalent Cu in oxides too weakly against divalent Cu and the metal, by about 0.1 eV for each Cu atom in our test against measurement. So it makes Cu₂O unstable against CuO and Cu, though the real one is stable.", "r²SCAN+U can choose the wrong magnetic order, or give one to a crystal that really has none."], "caution": "Some of these results are doubtful; see the notes after them.", "values": {"formation_energy_eV_per_atom": -2.421, "energy_above_hull_meV_per_atom": 0, "band_gap_eV": 0.0, "states_at_fermi_level_per_eV_per_atom": 0.07, "unenhanced_sommerfeld_coefficient_mJ_per_K2_per_mol_of_atoms": 0.16, "density_g_per_cm3": 6.75, "volume_Å3_per_atom": 12.5, "magnetic_order": "antiferromagnetic", "kind_of_order_is_decided_in_this_method": true, "net_moment_μB_per_formula_unit": 0.0, "dimensions_of_bonding": 3, "is_polar": true, "nearest_neighbours_Å": {"Cu–O": 1.87, "Fe–O": 1.94, "La–O": 2.47, "Sr–O": 2.58}, "neighbours": {"Sr1 and Sr2": "10 O at 2.58 to 3.00 Å", "La1, La2, La3, La4 and La5": "10 O at 2.47 to 3.02 Å", "La6": "10 O at 2.49 to 2.90 Å", "Cu1, Cu2, Cu4 and Cu5": "5 O (4 at 1.87 to 1.96 and 1 at 2.33 to 2.34 Å) [CuO₅ square pyramid]", "Cu3 and Cu7": "4 O at 1.89 to 1.96 Å [CuO₄ square]", "Cu6": "6 O (3 at 1.96, 1 at 1.97 and 2 at 1.99 Å) [CuO₆ octahedron, angles 86 to 95°]", "Fe": "6 O at 1.94 to 2.02 Å [FeO₆ octahedron, angles 86 to 95°]", "O1, O2, O3, O5, O6, O7 and O8": "2 Cu at 1.96 Å (175 to 177° apart), 3 La at 2.57 to 2.86 Å and 1 Sr at 2.65 to 2.87 Å", "O4": "2 Fe at 1.96 Å (174° apart), 3 La (1 at 2.61, 1 at 2.64 and 1 at 2.70 Å) and 1 Sr at 2.77 Å", "O9 and O18": "2 Cu at 1.87 to 1.99 Å (161 to 164° apart) and 4 La (2 at 2.49 to 2.51 and 2 at 2.90 to 2.94 Å)", "O10 and O13": "2 Cu (1 at 1.89 and 1 at 2.33 to 2.34 Å), 2 La at 2.52 to 2.55 Å and 2 Sr at 2.68 to 2.72 Å", "O11": "2 Cu at 1.88 and 1.97 Å (162° apart), 2 La at 2.49 Å and 2 Sr at 2.91 Å", "O12": "1 Cu at 1.88 Å, 1 Fe at 1.95 Å (Cu–O–Fe 158°), 2 La at 2.50 Å and 2 Sr at 3.00 Å", "O14 and O17": "1 Cu at 1.88 to 1.89 Å, 1 Fe at 2.02 Å (Cu–O–Fe 158 to 161°) and 4 La (2 at 2.47 to 2.49 and 2 at 2.99 to 3.02 Å)", "O15": "1 Cu at 1.88 Å, 1 Fe at 1.94 Å (Cu–O–Fe 168°), 2 Sr at 2.58 Å and 2 La at 2.84 Å", "O16 and O19": "2 Cu (1 at 1.89 and 1 at 2.33 to 2.34 Å) (178 to 179° apart) and 4 La at 2.62 to 2.65 Å", "O20": "2 Cu at 1.87 and 1.96 Å (172° apart), 2 Sr at 2.59 Å and 2 La at 2.74 Å"}, "shortest_distances_of_other_pairs_Å": {"La–Cu": 3.22, "Sr–Cu": 3.25, "La–Fe": 3.28, "Sr–Fe": 3.31, "Cu–Cu": 3.32, "Sr–La": 3.44, "La–La": 3.48, "Cu–Fe": 3.77, "Sr–Sr": 3.92, "Fe–Fe": 3.92}, "lowest_mixture_of_other_formulas": [{"formula": "Sr2La2Cu3FeO10", "space_group": "Pbam", "share_of_atoms": 0.5, "formation_energy_eV_per_atom": -2.351, "structure_is_from": "the Materials Project"}, {"formula": "La2CuO4", "space_group": "I4/mmm", "share_of_atoms": 0.389, "formation_energy_eV_per_atom": -2.959, "structure_is_from": "the Materials Project"}, {"formula": "CuO", "space_group": "C2/c", "share_of_atoms": 0.111, "formation_energy_eV_per_atom": -0.845, "structure_is_from": "the Materials Project"}], "energy_above_that_mixture_meV_per_atom": -1}, "structure": {"cell": {"a": 10.72, "b": 3.916, "c": 10.715, "beta": 90}, "sites": [["Sr", "1a", 0.0023, 0, -0.0007], ["Sr", "1a", 0.4496, 0, 0.4905], ["La", "1a", 0.22, 0, 0.2664], ["La", "1a", 0.2231, 0, 0.7665], ["La", "1a", 0.5002, 0, 0.9896], ["La", "1a", 0.7182, 0, 0.7111], ["La", "1a", 0.7393, 0, 0.21], ["La", "1a", 0.9497, 0, 0.4837], ["Cu", "1b", 0.1978, 0.5, 0.5199], ["Cu", "1b", 0.2536, 0.5, 0.0196], ["Cu", "1b", 0.473, 0.5, 0.2385], ["Cu", "1b", 0.6963, 0.5, 0.4617], ["Cu", "1b", 0.7542, 0.5, 0.9614], ["Cu", "1b", 0.9762, 0.5, 0.2404], ["Cu", "1b", 0.9763, 0.5, 0.7387], ["Fe", "1b", 0.474, 0.5, 0.7378], ["O", "1a", 0.1902, 0, 0.5234], ["O", "1a", 0.2598, 0, 0.022], ["O", "1a", 0.4738, 0, 0.233], ["O", "1a", 0.4745, 0, 0.7473], ["O", "1a", 0.7024, 0, 0.4605], ["O", "1a", 0.7481, 0, 0.9604], ["O", "1a", 0.9761, 0, 0.2456], ["O", "1a", 0.9749, 0, 0.7329], ["O", "1b", 0.0674, 0.5, 0.4023], ["O", "1b", 0.107, 0.5, 0.8577], ["O", "1b", 0.136, 0.5, 0.1495], ["O", "1b", 0.3126, 0.5, 0.6531], ["O", "1b", 0.3428, 0.5, 0.3577], ["O", "1b", 0.3876, 0.5, 0.9049], ["O", "1b", 0.5731, 0.5, 0.5861], ["O", "1b", 0.601, 0.5, 0.1168], ["O", "1b", 0.638, 0.5, 0.83], ["O", "1b", 0.817, 0.5, 0.335], ["O", "1b", 0.8492, 0.5, 0.6162], ["O", "1b", 0.8723, 0.5, 0.0896]], "relaxed_in": "r²SCAN+U (U = 2.5 eV on Fe)", "before_relaxation": {"source": "a calculated one from the Materials Project", "space_group": "Pm", "cell": {"a": 10.736, "b": 3.98, "c": 10.767, "beta": 90.02}, "sites": [["Sr", "1a", 0, 0, 0], ["Sr", "1a", 0.4526, 0, 0.4883], ["La", "1a", 0.2186, 0, 0.2651], ["La", "1a", 0.223, 0, 0.7649], ["La", "1a", 0.4964, 0, 0.9915], ["La", "1a", 0.7196, 0, 0.713], ["La", "1a", 0.7418, 0, 0.2101], ["La", "1a", 0.9524, 0, 0.4828], ["Cu", "1b", 0.2001, 0.5, 0.5189], ["Cu", "1b", 0.252, 0.5, 0.0176], ["Cu", "1b", 0.4714, 0.5, 0.2374], ["Cu", "1b", 0.7009, 0.5, 0.4656], ["Cu", "1b", 0.7489, 0.5, 0.9646], ["Cu", "1b", 0.9762, 0.5, 0.2417], ["Cu", "1b", 0.9776, 0.5, 0.7375], ["Fe", "1b", 0.4751, 0.5, 0.7384], ["O", "1a", 0.1945, 0, 0.5203], ["O", "1a", 0.2558, 0, 0.0185], ["O", "1a", 0.472, 0, 0.2336], ["O", "1a", 0.4754, 0, 0.7514], ["O", "1a", 0.7067, 0, 0.4653], ["O", "1a", 0.7438, 0, 0.9642], ["O", "1a", 0.9765, 0, 0.2468], ["O", "1a", 0.9763, 0, 0.7335], ["O", "1b", 0.0671, 0.5, 0.4053], ["O", "1b", 0.1068, 0.5, 0.857], ["O", "1b", 0.1381, 0.5, 0.1504], ["O", "1b", 0.3118, 0.5, 0.6555], ["O", "1b", 0.343, 0.5, 0.3572], ["O", "1b", 0.3899, 0.5, 0.9066], ["O", "1b", 0.5718, 0.5, 0.5851], ["O", "1b", 0.5983, 0.5, 0.1159], ["O", "1b", 0.6433, 0.5, 0.8247], ["O", "1b", 0.8132, 0.5, 0.3331], ["O", "1b", 0.8519, 0.5, 0.6154], ["O", "1b", 0.8703, 0.5, 0.0896]]}}, "notes_on_the_results": {"notes": ["The states at the Fermi level are averaged over about 0.1 eV. Its bands overlap so little that this average may be what gives it most of them, so they and the Sommerfeld coefficient are only rough.", "Through its 10 O, Sr1 shares faces with 2 Sr, 3 La and 4 Cu, edges with 1 La and 4 Cu, and corners with 10 La. Through its 10 O, Sr2 shares faces with 2 Sr, 3 La, 2 Cu and 2 Fe, edges with 1 La and 4 Cu, and corners with 10 La. Through its 10 O, each La shares faces with 0 to 2 Sr, 3 to 5 La, 2 to 4 Cu and 0 to 2 Fe, edges with 0 to 1 Sr, 0 to 1 La and 4 Cu, and corners with 2 to 4 Sr and 6 to 8 La. Through its 4 to 6 O, each Cu shares faces with 0 to 2 Sr and 0 to 6 La, edges with 0 to 2 Sr and 0 to 6 La, and corners with 4 to 6 Cu (Cu–O–Cu 161 to 179°) and 0 to 1 Fe. Through its 6 O, Fe shares faces with 2 Sr and 6 La, and corners with 4 Cu and 2 Fe (Fe–O–Fe 174°).", "The formation energy is relative to fcc Sr (ferromagnetic in r²SCAN, unlike the real metal; the moments lower that metal by about 8 meV per Sr atom), double hcp La, fcc Cu, Fe's fitted energy and O₂'s fitted energy.", "Occupations of the d shells' natural orbitals, out of 1 for each spin, with U = 2.5 eV on Fe: Fe, majority 1.00 × 3, 0.98, 0.97 and minority 0.28, 0.27, 0.11 × 3.", "The electrons with a U may settle in several states, and this is the lowest that a search found in this cell.", "Any gap is under 0.05 eV, as the valence and conduction bands touch or nearly do.", "The crystal comes out as a metal with its U, which suits insulators: a U favours moments, and an order of charges or orbitals that would open a gap can be missed."]}, "run_times": {"relaxation_and_ground_state": ["The learned potential PET-OMat, first guess at the structure, which DFT may not use (36 atoms): 14 s on 4 vCPUs (AMD EPYC).", "r²SCAN+U single point, 46 runs: from 31 s (36 atoms, 24 k-points, spin-polarised) to 6.4 min (72 atoms, 120 k-points, spin-polarised) on 16 vCPUs, summing to 62 min.", "r²SCAN+U search for the lowest filling of the orbitals (36 atoms, 6 k-points, spin-polarised, light settings): 80 s on 4 vCPUs (AMD EPYC).", "r²SCAN+U search for the lowest filling of the orbitals (72 atoms, 4 k-points, spin-polarised, light settings): 45 s on 16 vCPUs (AMD EPYC).", "r²SCAN+U single point, 16 runs (spin-polarised): from 2.5 min (36 atoms, 24 k-points) to 42 min (72 atoms, 36 k-points, light settings) on 16 vCPUs, summing to 3.1 h.", "r²SCAN+U single point, 4 runs (72 atoms, 36 k-points, spin-polarised, light settings): 4.9 to 14 min each on 32 vCPUs (Intel Xeon), summing to 43 min.", "r²SCAN+U relaxation, 2 runs (spin-polarised): 3.0 min (36 atoms, 80 k-points, 6 steps) and 8.9 min (72 atoms, 48 k-points, 7 steps) on 16 vCPUs (AMD EPYC).", "r²SCAN+U single point, with its SCF unconverged, 6 runs (72 atoms, 36 k-points, spin-polarised, light settings): 10 to 15 min each on 16 vCPUs (AMD EPYC), summing to 73 min.", "r²SCAN+U single point with band energies, 2 runs (72 atoms, 120 k-points, spin-polarised): 4.5 min (bands at 20 k-points) and 11 min (bands at 96 k-points) on 16 vCPUs (AMD EPYC).", "Together these used 116 vCPU-hours."]}}